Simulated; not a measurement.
{"formula": "PrRu4P12", "space_group": "Im-3", "property": "relaxed structure and ground state", "method": {"name": "B3LYP", "program": "our DFT code", "in_general": "The crystal is relaxed with density functional theory in our DFT code, a plane-wave PAW code, using B3LYP, a hybrid functional that was fitted to molecules, with a fifth of exact exchange, with spin. DFT starts from a learned potential's guess (PET-MAD or PET-OMat) where that lies near the starting structure, and from the starting structure too where the guess goes far. A few collinear magnetic orders are tried wherever a moment survives, and the relaxation keeps the starting symmetry unless such an order lowers it. All this is at 0 K, for perfectly ordered crystals, without zero-point energy, spin–orbit coupling, a Hubbard U or long-range dispersion forces. Here r²SCAN relaxes each crystal first and searches its magnetic orders. B3LYP then relaxes it again on a coarser k-mesh, and its energy is corrected to the usual mesh by the change that r²SCAN shows between the two. In HSE06, where we tested it, that leaves an error of about 2 meV per atom in an insulator, and up to 20 in a metal. Where both functionals give a crystal no moments and a gap of over 0.15 eV, and r²SCAN shows that the coarser mesh displaces its structure, that is corrected in the same way.", "caveats": ["Holding 4f in the core can leave false steps in formation energy against La and Lu, which keep it in the valence. We haven't measured them in B3LYP. A frozen 4f shell overstates the lanthanides' contraction. In our r²SCAN tests against measured cells, insulators' volumes were typically 2% too large with Pr or Nd and 1 to 2% too small with Dy to Tm, against 0.5% too large with Y, La or Lu.", "Our PAW files hold the 4f electrons of Pr in the core, as those of a trivalent ion, so its 4f moments and levels are left out unless a method treats that shell by name."]}, "notes": ["Pr is calculated as trivalent, with its 4f electrons held in the core, so their moment and levels are left out. Its PAW file is pslibrary's, regenerated by Quantum ESPRESSO 7.5's atomic code with an added f projector that was set by agreement with VASP.", "Holding 4f in the core can leave false steps in formation energy against La and Lu, which keep it in the valence. We haven't measured them in B3LYP. A frozen 4f shell overstates the lanthanides' contraction. In our r²SCAN tests against measured cells, insulators' volumes were typically 2% too large with Pr or Nd and 1 to 2% too small with Dy to Tm, against 0.5% too large with Y, La or Lu.", "B3LYP began from r²SCAN's result, and ran on a coarser k-mesh. Its energy is corrected to the usual mesh by the change that r²SCAN shows between the two, which in a metal leaves it uncertain by 5 to 20 meV per atom."], "values": {"volume_Å3_per_atom": 15.97, "density_g_per_cm3": 5.61, "formation_energy_eV_per_atom": -0.684, "band_gap_eV": 0.0, "magnetic_order_without_4f_moments": "ferromagnetic", "net_spin_moment_without_4f_moments_μB_per_formula_unit": 0.59, "largest_atomic_spin_moment_without_4f_moments_μB": 0.03}, "structure": {"cell": {"a": 8.159}, "sites": [["Pr", "2a", 0, 0, 0], ["Ru", "8c", 0.25, 0.25, 0.25], ["P", "24g", 0, 0.1423, 0.3587]], "relaxed_in": "B3LYP", "starting_structure": "a calculated one from the Materials Project", "before_relaxation": {"space_group": "Im-3", "cell": {"a": 8.072}, "sites": [["Pr", "2a", 0, 0, 0], ["Ru", "8c", 0.25, 0.25, 0.25], ["P", "24g", 0, 0.1434, 0.3584]]}}, "notes_on_the_results": {"notes": ["Relaxed PrRu₄P₁₂: space group Im-3, 17 atoms in the primitive cell, 15.97 Å³ per atom, 5.61 g/cm³", "Neighbours: Pr has 12 P at 3.15 Å and 8 Ru at 3.53 Å. Ru has 6 P at 2.39 Å and 2 Pr at 3.53 Å [RuP₆ octahedron, angles 82 to 98°]. P has 2 P at 2.31 and 2.32 Å, 2 Ru at 2.39 Å and 1 Pr at 3.15 Å.", "Formation energy: −0.684 eV per atom, from double hcp Pr (space group P6_3/mmc), hcp Ru (space group P6_3/mmc) and black P (space group Cmce; measured enthalpies usually start from red P or else from white P, which lies higher).", "Magnetism: ferromagnetic, with a net moment of 0.59 μB per formula unit (μ₀M = 0.025 T). It lies between the atoms. Pr's 4f moment is left out, since its 4f electrons are held in the core. r²SCAN gives smaller moments or none. These came from a start with parallel high spins in B3LYP, which ended 2 meV per atom below its run from r²SCAN's state, before any atom moved. Opposed spins of that size weren't tried, so they may lie lower.", "r²SCAN had relaxed the crystal to 15.51 Å³ per atom.", "Band gap (B3LYP): none, so it is a metal."]}, "run_times": {"this_calculation": ["The learned potential PET-OMat, first guess at the structure, which DFT may not use (17 atoms): 8 s on 4 vCPUs (AMD EPYC).", "Our DFT code, r²SCAN single point, 7 runs (17 atoms): from 8 s (4×4×4 k-mesh) to 15 s (7×7×7 k-mesh) on 4 vCPUs, summing to 88 s.", "Our DFT code, r²SCAN single point (17 atoms, 7×7×7 k-mesh, spin-polarised): 14 s on 16 vCPUs (Intel Xeon).", "Our DFT code, r²SCAN relaxation (17 atoms, 6×6×6 k-mesh, 5 steps): 13 s on 16 vCPUs (AMD EPYC).", "Our DFT code, B3LYP single point, 3 runs (17 atoms, 4×4×4 k-mesh): from 75 s to 4.8 min (spin-polarised) on 16 vCPUs (Intel Xeon), summing to 10 min.", "Our DFT code, B3LYP relaxation, 2 runs (17 atoms, 4×4×4 k-mesh, 5 steps): 2.1 min and 11 min (spin-polarised) on 16 vCPUs (AMD EPYC).", "Together these used 6.3 vCPU-hours."]}}